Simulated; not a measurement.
{"formula": "TmAu3", "space_group": "Pmmn", "property": "orbital make-up of the electronic states", "method": {"name": "r²SCAN, with Löwdin's projections of the states", "program": "our DFT code", "known_error": "In our tests on 61 crystals, our DFT code and VASP agreed within 0.05 eV on a centre and 1 point on a share nine times in ten, but another choice of orbitals often changes a share by 10 to 60% of itself, and typically moves a centre by 0.1 eV, or by 0.3 for an early metal's d and 0.7 for a metal's p."}, "notes": ["Our DFT code projects the states on free atoms' orbitals, made orthogonal by Löwdin's method, and our own script averages over energy, so counts and shares are approximate.", "A shell's centre is the mean energy of the middle 80% of its filled states, over all its element's atoms, and its marks are the means around their 10% and 90% points. Its count includes its share of the bonds, so a formally empty shell has one too.", "Energies are from the Fermi level, and states are counted down to −12 eV, or −17 for Tm 5d. A shell may have gaps between its marks, so its centre is a mean and needn't be a level. Weight in a distant band can pull a mark far out, and the centre too.", "Densities of states are of both spins, and are converged to about 5%, except beside narrow peaks and in dips. Those at the Fermi level are averaged over about 0.1 eV, so beside a steep edge they take in its tail.", "The d shell of Tm is wide enough to take in part of the neighbours' states, so its weight in the filled states and at the Fermi level can be too high.", "These states are calculated without spin–orbit coupling, which would split Au 5d.", "The remaining notes are on the crystal's structure and ground state.", "Tm is calculated as trivalent, with its 4f electrons held in the core, so their moment and levels are left out. Its PAW file is pslibrary's, regenerated with an added f projector that was set by agreement with VASP.", "The ground state's values with spin–orbit coupling are our DFT code's without it, plus the changes that VASP finds in r²SCAN, since our DFT code can't add it with our PAW files that hold 4f electrons in the core."], "caution": "Some of these results are doubtful; see the notes after them.", "structure": {"origin_choice": 2, "cell": {"a": 4.966, "b": 6.07, "c": 5.083}, "sites": [["Tm", "2a", 0.25, 0.25, 0.1557], ["Au", "2b", 0.25, 0.75, 0.1633], ["Au", "4e", 0.25, 0.5054, 0.6614]], "relaxed_in": "r²SCAN", "starting_structure": "a calculated one from the Materials Project"}, "values": {"filled_shells": {"Tm 5d": {"electrons_per_atom": 2.3, "centre_eV": -3.34, "lower_mark_eV": -6.5, "upper_mark_eV": -0.4}, "Au 5d": {"electrons_per_atom": 9.6, "centre_eV": -4.73, "lower_mark_eV": -6.2, "upper_mark_eV": -3.1}}, "states_at_the_fermi_level_per_eV_per_atom": 0.32, "mean_states_per_eV_per_atom_in_ranges_from_the_fermi_level": {"−1.5 to 0 eV": 0.33, "−0.3 to 0 eV": 0.36, "0 to 0.3 eV": 0.3, "0 to 1.5 eV": 0.33}, "shares_at_the_fermi_level_percent": {"Tm 5d": 43, "Au 5d": 13, "the rest": 44}, "states_at_the_fermi_level_per_eV_per_atom_of_its_element": {"Tm 5d": 0.54, "Au 5d": 0.057}}, "ground_state": {"method": "r²SCAN", "program": "our DFT code", "energy_above_hull_meV_per_atom": 0, "magnetic_order_without_4f_moments": "none"}, "notes_on_the_results": {"notes": ["Within 1.5 eV of the Fermi level the density of states, per eV and atom and averaged over about 0.1 eV, is highest (0.40) at −0.30 eV. Within 1.5 eV of the Fermi level it is lowest (0.28) at −1.05 eV.", "The rest of the states lies in shells that aren't named, such as most elements' outer s, or in no orbital, as between the atoms. At the Fermi level it is so large that the named shells are a poor description. Most metals' empty p shells aren't projected on, so their neighbours' counts and shares take in part of that weight.", "The remaining notes are on the crystal's structure and ground state.", "Learned potentials relaxed some other structures of this formula and put them higher, and DFT didn't calculate them, so one may still be lower."]}, "run_times": {"this_property": ["Our DFT code, r²SCAN single point with density of states (8 atoms, 294 k-points, 1,859-point k-mesh for the density of states): 26 s on 16 vCPUs (AMD EPYC)."]}}